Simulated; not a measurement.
{"formula": "CaSnO3", "space_group": "P2_1/c", "property": "spin–orbit splittings at the band edges", "method": {"name": "r²SCAN with spin–orbit coupling", "program": "dft", "known_error": "In our tests on 11 semiconductors with no atom heavier than tellurium, r²SCAN's split-off energies were typically 5% under the measured ones (in Carrier and Wei, arXiv:cond-mat/0403409), while its gaps are usually too narrow, and its spin splittings have had only one test against measurement (Sakano et al., arXiv:1205.3005)."}, "notes": ["The bands, and so the gap, were made self-consistent with spin–orbit coupling, with no atom moved.", "The crystal has an inversion, which with time reversal keeps every level twofold, so no band's spins are split.", "Coordinates of k are in the reciprocal axes of the conventional cell.", "The remaining notes are on the crystal's structure and ground state.", "The gap in r²SCAN is typically 20 to 30% too narrow, by our tests."], "values": {"r²SCAN_gap_without_the_coupling_eV": 3.27, "r²SCAN_gap_with_the_coupling_eV": 3.27, "valence_top_at": "zone-boundary point k = (0.5, 0.5, −0.5)", "conduction_bottom_at": "Γ", "valence_spin_splitting_meV": 0, "valence_spin_splitting_coefficient_α_eV_Å": 0, "conduction_spin_splitting_meV": 0, "conduction_spin_splitting_coefficient_α_eV_Å": 0}, "measured": ["Measured on CaSnO3 (orthorhombic perovskite): band gap 4.4 eV.", "Measured on CaSnO3 (Pnma): optical gap 4.44 eV (at an unstated temperature)."], "structure": {"cell": {"a": 6.433, "b": 5.499, "c": 7.324, "beta": 95.78}, "sites": [["Ca", "4e", 0.1122, 0.2317, 0.1638], ["Sn", "4e", 0.406, 0.7376, 0.0757], ["O", "4e", 0.1118, 0.68, 0.6114], ["O", "4e", 0.3054, 0.0868, 0.4498], ["O", "4e", 0.4322, 0.5606, 0.3319]], "relaxed_in": "r²SCAN", "starting_structure": "a calculated one from the Alexandria database"}, "ground_state": {"method": "r²SCAN", "program": "dft", "energy_above_hull_meV_per_atom": 52, "magnetic_order": "none"}, "notes_on_the_results": {"notes": ["Without the coupling, neither edge is a threefold level that lies clear of the other bands, so no split-off energy is given.", "The remaining notes are on the crystal's structure and ground state.", "The crystal lies 52 meV per atom above another structure of this formula, a measured one (COD 9015404) in space group Pnma."]}, "run_times": {"this_property": ["r²SCAN+SOC single point with band energies (20 atoms, 36 k-points, with a search for the band edges over many further k-points): 13 s on 16 vCPUs (AMD EPYC)."]}}